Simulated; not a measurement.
{"formula": "Cu2MnSnTe3S", "space_group": "Cm", "property": "magnetic ground state among collinear orders", "method": {"name": "r²SCAN+rVV10", "program": "dft", "known_error": "On insulators without a U in our tests, it told rightly whether a magnet has a net moment or is an antiferromagnet in 124 of 135, missed measured ordered moments by 0.4 μB on average, and gave an order to 9 of 22 that really have none. Its competing phases and elements may have used any of our builds. Put on one zero, their energies agreed within 0.13 meV per atom in nine of ten, but about one magnetic run in fifty ended in another state."}, "notes": ["The moments are spins alone, and a site's is that within a sphere whose radius is about 0.4 of its atom's shortest bond.", "The values with spin–orbit coupling rest on a further run, with no atom moved and the spins started along c. All the others leave it out.", "Without a U, the gap in r²SCAN+rVV10 of a compound with moments on an open d shell can be several times too narrow."], "caution": "Some of these results are doubtful; see the notes after them.", "structure": {"cell": {"a": 8.443, "b": 8.444, "c": 7.249, "beta": 125.16}, "sites": [["Cu", "4b", 0, 0.2249, 0], ["Mn", "2a", 0.4517, 0, 0.4487], ["Sn", "2a", 0.0016, 0, 0.4728], ["Te", "2a", 0.5978, 0, 0.1971], ["Te", "4b", 0.1274, 0.261, 0.7554], ["S", "2a", 0.1046, 0, 0.2105]], "relaxed_in": "r²SCAN+rVV10", "starting_structure": "a calculated one from the Open Quantum Materials Database"}, "values": {"magnetic_order": "antiferromagnetic", "kind_of_order_is_decided_in_this_method": true, "net_moment_μB_per_formula_unit": 0.0, "site_moments_μB": {"Mn": [4.12, -4.12]}, "with_spin_orbit": {"sizes_of_spin_moments_μB": {"Mn": 4.12}}, "without_it_on_the_same_k_points": {"sizes_of_spin_moments_μB": {"Mn": 4.12}}, "list_of_orders": [{"order": "the ground state's order (spins opposed in half of the Mn–Mn pairs at 5.97 Å, none at 7.25 Å and half at 7.28 Å)", "energy_meV_per_magnetic_atom": -17.7}, {"order": "spins opposed in half of the Mn–Mn pairs at 5.97 Å, all at 7.25 Å and half at 7.28 Å", "energy_meV_per_magnetic_atom": -15.2}, {"order": "spins opposed in none of the Mn–Mn pairs at 5.97 Å, all at 7.25 Å and all at 7.28 Å", "energy_meV_per_magnetic_atom": -8.3}, {"order": "spins opposed in all of the Mn–Mn pairs at 5.97 Å, all at 7.25 Å and none at 7.28 Å", "energy_meV_per_magnetic_atom": -7.7}, {"order": "parallel spins", "energy_meV_per_magnetic_atom": 0}]}, "ground_state": {"method": "r²SCAN+rVV10", "program": "dft", "energy_above_hull_meV_per_atom": 84}, "notes_on_the_results": {"notes": ["By their coarse meshes of k-points, the list's energies can be several meV off.", "Spins are opposed in half of the Mn–Mn pairs at 5.97 Å and in none at 7.25 Å. The spins form alternating (110) layers, 5.3 Å apart.", "This is the lowest state found from six collinear starts. The list's distances and energies, per Mn, are from rougher runs with fewer k-points, on the structure relaxed from parallel spins. With the full k-points, and relaxed only where that promised a gain, this state lies 17.7 meV per Mn below parallel spins. Relaxing this order promised next to no gain, so its structure is the one to which the parallel start relaxed. The list leaves out further states, from −6.7 up. In the list, the state at 0 is a metal."]}}